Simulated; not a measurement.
{"property": "binding of a point defect to a dislocation", "host": "BAs", "host_structure": "zinc-blende", "dislocation": "90° Shockley partial", "burgers_vector": "1/6⟨112⟩, 1.95 Å long", "line": "⟨110⟩", "glide_plane": "{111}", "core": "As core", "form": "glide set, with the double-period reconstruction", "defect": "Mg in place of B", "series": ["Substitutes for B, and its vacancy, at the 90° Shockley partial (As core; double period) in BAs, by defect", "Mg in place of B at the dislocations of BAs, by dislocation"], "definition": "The defect's energy in the perfect crystal less that at its best place found at the core, each over the same cell without it, so that a positive value means attraction. The defect is defined by the atoms added and removed, and may take any shape. The main value has the Fermi level 15% of the way up each method's own gap, which is about as near to the middle as the clean cores stay neutral in both r²SCAN and HSE06, and on each side the charge that HSE06 makes stable there, among those found. The cores' own bands keep their filling.", "cell": "A periodic cell of 576 atoms, 13.5 Å long along the line, has two straight dislocations of opposite sign, joined by a ribbon of intrinsic stacking fault. Each lies 17 Å from the nearest other, and the cell was strained to cancel its mean stress, except along the line. The two cores are chemically unlike, and can carry opposite charges, which shifts each one's electrostatic potential. One dislocation takes the defect.", "method": "Plane-wave PAW DFT in our DFT code, at 0 K, with no vibrations or spin–orbit coupling. Every run has a cutoff of 330 eV (the middle of its fade, and below the program's default for many elements), with our DFT code's larger frozen core for As, and Gaussian smearing of 0.01 eV. r²SCAN relaxed the structures, at its own lattice. The values in HSE06 and a dielectric-dependent r²SCAN hybrid (10.7% exact exchange, which is 1/ε∞ in r²SCAN) are single points on those. Each supercell's energy follows our DFT code's search for lower electronic states, magnetic ones included. The reference is a perfect supercell of 576 atoms with the same length along the line. Forces are under 0.02 eV/Å, at the k-point (¼, ¼, ¼). Charged cells have Kumagai and Oba's correction, with r²SCAN's static permittivity (a mean of 9.4), and the two cells are aligned by the potential at the atoms farthest from the cores. A charge counts only where our own test finds its carriers bound to the defect, and not spread through the cell or along a core. A carrier that only a hybrid's own relaxation would trap is missed.", "search": "At the core the learned potential PET-MAD made 65 relaxations, from unlike sites and from random leaps. At each charge of the main search another learned potential relaxed 45 starts. DFT relaxed 24 structures: the lowest of those and some sites picked for their strain or bonding, and at other charges its own lowest and some with a bond opened. The perfect crystal was searched likewise, with 4 in DFT.", "known_errors": "This kind of calculation missed its small check against measurements. In Si, r²SCAN binds neutral O 44% and neutral B 90% more strongly than measured, and neutral Au 53% more weakly, though measurements average over sites. A weaker check of sites, mostly against images of nitride alloys, passed with 9 of 10: in eight cases in GaN, AlN and diamond (four from one experiment) r²SCAN puts the solute on the observed side of the core, as its size alone would, and in GaN it picks the dislocation that gathers more Al, but not the one that gathers more Mg. Binding energies in other hosts, and the charge levels, are unchecked. In 15 repeats, a cell with 1.8 times the atoms changed r²SCAN's binding by 0.025 eV (3%) on average, and by up to 0.08 eV (20%) for a charged dopant in GaAs. In 5, a longer line changed it by 0.016 eV (1%) on average. In 29 random cases, two searches from different seeds, one twice as wide and neither with exchanges of atoms, gave main values within 0.05 eV in 25. For a vacancy and an interstitial in SiC they differed by 0.6 and 0.7 eV (19 and 66%). In 6 cases the energy at some charge differed by over 0.1 eV, so the other charges and the levels are less sure. On 67 bindings in 14 semiconductors, r²SCAN in VASP differed by 0.024 eV (2%) on average, and at most by 0.18 eV (43%), for Cu in InP. That leaves out five in which VASP ended in another spin state, and those in which it gave no value. In 58 tests of r²SCAN, PBEsol and RPBE on small cells, these settings gave forces within 0.5% of those at 600 eV with the default cores.", "doubts": ["A charged defect's binding here includes the electrostatic potential of a charged line, which depends on the distance to the other core, and in a real crystal on its screening."], "charge": {"at_the_core": -1, "in_the_perfect_crystal": -1}, "binding_energy_eV": {"r²SCAN": 2.3, "HSE06": 2.35, "dielectric-dependent r²SCAN hybrid": 2.36}, "agreement": "All find attraction. They span 0.06 eV, or 3% of their mean size.", "by_charge": {"+1": {"r²SCAN at the core": "leaves holes in a band", "r²SCAN in the perfect crystal": "leaves holes in a band"}, "0": {"r²SCAN at the core": "leaves holes in a band", "r²SCAN in the perfect crystal": "4 As at 2.35–2.36 Å, 1.0 μB"}, "−1": {"r²SCAN at the core": "4 As at 2.40–2.44 Å, 0.0 μB", "r²SCAN in the perfect crystal": "4 As at 2.35 Å, 0.0 μB", "binding_eV": {"r²SCAN": 2.3, "HSE06": 2.35}}, "−2": {"r²SCAN at the core": "5 As at 2.43–2.67 Å, 1.0 μB, but not stable while the clean core is neutral, so the core itself may hold these carriers", "r²SCAN in the perfect crystal": "not calculated"}, "−3": {"r²SCAN at the core": "5 As at 2.39–2.66 Å, 0.0 μB, but not stable while the clean core is neutral, so the core itself may hold these carriers", "r²SCAN in the perfect crystal": "not calculated"}}, "charge_levels": {"about": "Transitions between the charges that count, in eV above the perfect crystal's valence edge, so with no shallow, hydrogen-like ones. HSE06 has only the charges that r²SCAN makes stable, or nearly so, in or near its gap, at the core or in the crystal. The core's are given only within the window in which the clean core stays neutral, as judged by the clean array's bands and by opening a bond to trap two carriers. Here it's narrowed by a deeper trap, which separate runs found by relaxing a guest's charged form without the guest.", "r²SCAN": {"crystal's_gap": 1.4, "in_the_perfect_crystal": {"0/−1": 0.08}, "window": [0.11, 0.23], "at_the_core": "none found", "binding_eV_with_the_Fermi_level_at_the_window's_ends": [2.3, 2.32]}, "HSE06": {"crystal's_gap": 1.84, "in_the_perfect_crystal": {"0/−1": 0.13}, "window": [0.13, 0.6], "at_the_core": "none found", "binding_eV_with_the_Fermi_level_at_the_window's_ends": [2.35, 2.37]}}, "by_place": {"about": "r²SCAN's binding at each unlike place that it relaxed, with the charge −1 there and in the perfect crystal. It leaves out 3 where the defect didn't hold that charge or the other dislocation changed, which may be lower.", "columns": ["x from the core's middle (Å)", "y", "the clean site's volume (% over the crystal's)", "nearest atoms", "binding (eV)"], "rows": [[2.1, 2.6, 9.9, "4 As at 2.40–2.44 Å", 2.3], [-0.9, 2.6, 7.4, "4 As at 2.40–2.42 Å", 2.09], [-0.9, 2.6, 7.6, "4 As at 2.40–2.41 Å", 1.9], [-0.5, 0.2, 1.2, "4 As + 1 B at 2.34–2.88 Å", 1.89], [9.1, 8.4, 0.3, "4 As at 2.35 Å", 0.06, "between the dislocations"], [-2.7, -2.3, -4.3, "4 As + 1 B at 2.37–2.85 Å", -0.15]]}, "structures_in_r²SCAN": {"about": "Of the main states. Atoms are given in Å from the guest, with z along the line, and at the core y normal to {111}. The crystal's nearest neighbours are 2.07 Å apart. A Löwdin charge depends on its basis, and suits only a comparison of the two places.", "clean_core": {"period_ang": 6.77, "in_6.77_ang_of_line": {"rings_of_3_4_5_or_7_atoms": {"5": 4, "7": 8}, "atoms_without_their_four_usual_neighbours": {"As bonded to 1 As and 3 B": 4}}, "shortest_and_longest_bonds_ang": {"B–As": [2.02, 2.24], "As–As": [2.54, 2.55]}, "least_and_greatest_bond_angle_deg": [94, 134]}, "at_the_core": {"ang_from_the_core's_middle": 3.3, "side": "away from the extra half-plane (stretched)", "clean_site's_Voronoi_volume_percent_over_the_crystal's": 9.9, "clean_site's_neighbours": {"As": 4}, "electron's_potential_energy_at_the_clean_site_over_the_far_atoms'_eV": -0.93, "nearest_atoms": "4 As at 2.40–2.44 Å", "ang_off_its_site": 0.16, "host_atoms_that_moved_over_0.3_bonds": 0, "Lowdin_charge_e": 1.42, "moment_added_to_the_cell_muB": 0.0, "charge_correction_eV": 0.09, "atoms": ["Mg 0.00 0.00 0.00", "As 1.40 -0.57 1.87", "As 1.43 -0.61 -1.84", "As -2.32 -0.71 0.10", "As 0.09 2.44 0.01", "B 0.26 0.17 -3.39", "B -3.01 0.10 -1.66", "B 0.25 0.18 3.45", "B 1.57 -2.61 1.69", "As 0.77 -3.43 -0.14", "B -3.04 0.09 1.82", "B -0.90 3.02 -1.69", "B -0.90 3.01 1.72", "B 1.72 -2.65 -1.80", "B 2.09 3.03 0.01", "B 3.27 0.22 1.74", "B 3.28 0.22 -1.72"]}, "in_the_perfect_crystal": {"nearest_atoms": "4 As at 2.35 Å", "ang_off_its_site": 0.01, "host_atoms_that_moved_over_0.3_bonds": 0, "Lowdin_charge_e": 1.44, "moment_added_to_the_cell_muB": 0.0, "charge_correction_eV": 0.09, "atoms": ["Mg 0.00 0.00 0.00", "As 1.12 -0.79 1.90", "As 1.12 -0.79 -1.90", "As -2.21 -0.79 0.00", "As 0.01 2.35 0.00", "B 0.03 -0.02 3.44", "B 0.03 -0.02 -3.44", "B -3.00 -0.02 1.72", "B -3.00 -0.02 -1.72", "B -0.98 2.83 1.72", "B -0.98 2.83 -1.72", "B -2.00 -2.82 0.00", "B 1.99 2.83 0.00", "B 1.02 -2.83 -1.74", "B 3.00 -0.02 -1.74", "B 1.02 -2.83 1.74", "B 3.00 -0.02 1.74"]}}, "run_times": ["r²SCAN relaxation of the host alone in the dipole's cell, with a search for lower electronic states, in our DFT code (576 atoms): 20 s on one H100.", "a search of a defect's sites and shapes, with the learned potential PET-MAD, 2 runs (576 atoms): 280 to 361 s each on 16 vCPUs (AMD EPYC, AMD EPYC 9755).", "r²SCAN relaxation of the defect in the dipole's cell, with a search for lower electronic states, in our DFT code, 24 runs (576 atoms): 21 to 60 s each on one H100.", "relaxations with a learned potential, and not DFT, 8 runs (576 atoms): 6 to 10 s each on one shared H100.", "r²SCAN relaxation of the host after the guest has left, in the dipole's cell, with a search for lower electronic states, in our DFT code, 4 runs (576 atoms): 24 to 31 s each on one H100.", "HSE06 single point of the defect in the dipole's cell, with a search for lower electronic states, in our DFT code, 3 runs (576 atoms): 37 to 39 s each on one H100.", "HSE06 single point of the host alone in the dipole's cell, with a search for lower electronic states, in our DFT code (576 atoms): 34 s on one H100.", "r²SCAN relaxation of carriers that the clean core traps, in the dipole's cell, with a search for lower electronic states, in our DFT code, 2 runs (576 atoms): 22 s each on one H100.", "HSE06 single point of carriers that the clean core traps, in the dipole's cell, with a search for lower electronic states, in our DFT code (576 atoms): 34 s on one H100.", "dielectric-dependent r²SCAN hybrid single point of the defect in the dipole's cell, with a search for lower electronic states, in our DFT code (576 atoms): 44 s on one H100.", "dielectric-dependent r²SCAN hybrid single point of the host alone in the dipole's cell, with a search for lower electronic states, in our DFT code (576 atoms): 42 s on one H100.", "r²SCAN relaxation of the host alone in the perfect supercell, with a search for lower electronic states, in our DFT code (576 atoms): 20 s on one H100.", "r²SCAN relaxation of the defect in the perfect supercell, with a search for lower electronic states, in our DFT code, 4 runs (576 atoms): 20 to 32 s each on one H100.", "HSE06 single point of the defect in the perfect supercell, with a search for lower electronic states, in our DFT code, 2 runs (576 atoms): 38 to 51 s each on one H100.", "HSE06 single point of the host alone in the perfect supercell, with a search for lower electronic states, in our DFT code (576 atoms): 38 s on one H100.", "dielectric-dependent r²SCAN hybrid single point of the defect in the perfect supercell, with a search for lower electronic states, in our DFT code (576 atoms): 47 s on one H100.", "dielectric-dependent r²SCAN hybrid single point of the host alone in the perfect supercell, with a search for lower electronic states, in our DFT code (576 atoms): 47 s on one H100."]}